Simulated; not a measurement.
{"material": "amorphous Ge₃₃Sb₂₀Se₄₇", "family": "infrared chalcogenide glasses", "design": {"base": "Se", "second": "Sb", "second_percent": 20, "third": "Ge", "third_percent": 33, "fourth": null, "fourth_percent": 0}, "nominal_atomic_percent": {"Ge": 33.0, "Sb": 20.0, "Se": 47.0}, "method": "One cell of this glass, which learned potentials quenched from the melt and DFT then relaxed. One cell's values scatter about the glass's. The melts were cooled under a load, which was chosen to bring six trial glasses near their measured densities. So fast a quench leaves more disorder than a real glass has, and the composition may really crystallise or unmix. VASP then calculated the cells in r²SCAN+rVV10 at one k-point, without spin. A cell counts as relaxed if no force is over 0.15 eV/Å. A learned potential proposes how the ions follow a strain or a field, and directions in which it slides are pinned. That can leave one cell's modulus a fifth too high. The moduli are Voigt's averages, an upper bound. Neighbours are counted within 0.4 Å of the sum of their covalent radii but not across four-membered rings, and their means are over the atoms. The mean bond length averages each kind of bond's median. The formation energy is from the elements' crystals and molecules, whose runs had their own cutoff and k-meshes, with no correction. The electrons' responses are plain r²SCAN's. The spectrum is of independent electrons on a finer mesh, with the empty bands raised by HSE06's shift. Tauc's line is fitted where α is 100,000 to 400,000 per cm. The index is at 1550 nm, from that spectrum alone. The index leaves out the defects' absorption, below the Tauc gap or under 0.25 eV in r²SCAN. A nearly gapless cell's index can be a fifth from the others'.", "check_against_measurements": {"summary": "Against measurements on chalcogenide films and glasses, this method's mean error, and its root-mean-square error in a change, were: density 3% low and 4% (32 cases, and 1 with no value); Young's modulus 14% low and 20% (32 cases); index 7% high and 11% (18 cases); dielectric constant κ 4% high and 24% (8 cases, and 2 with no value); Tauc gap 22% low and 29% (27 cases). Over amorphous materials of all sorts, they were 1% high and 2% for 50 bond lengths, and 1% high and 13% for 53 coordination numbers. Between like materials the Tauc gap did no better than predicting no change. There were too few cases to judge dielectric constant κ. No formation energy or thermal conductivity was compared.", "properties": {"density": {"bar": "met", "least_change_taken_as_resolved": "10%"}, "Young's modulus": {"bar": "missed, with an error in a change of 20%, against a bar of 13% and 44% for predicting no change", "least_change_taken_as_resolved": "22%"}, "refractive index": {"bar": "missed, with an error in a change of 11%, against a bar of 3.5% and 22% for predicting no change", "least_change_taken_as_resolved": "13%"}, "mean bond length": {"bar": "missed, with an error in a change of 2.7% among films, against a bar of 2% and 22% for predicting no change", "least_change_taken_as_resolved": "4%"}, "mean coordination number": {"bar": "missed, with an error in a change of 13% (15% among films), against a bar of 10% and 69% for predicting no change", "least_change_taken_as_resolved": "17%"}}, "failed": {"Tauc gap, between like materials": "an error in a change of 29%, against a bar of 9% and 24% for predicting no change"}}, "atoms_in_the_cell": {"Ge": 33, "Sb": 20, "Se": 47}, "density_g_per_cm3": 5.012, "youngs_modulus_gpa": 24.337, "mean_coordination": 2.94, "mean_bond_length_angstrom": 2.554, "formation_energy_ev_per_atom": -0.097, "static_dielectric_constant": 23.981, "refractive_index": 3.859, "tauc_gap_ev": 0.848, "bulk_modulus_gpa": 20.003, "shear_modulus_gpa": 9.38, "electronic_dielectric_constant": 12.901, "hse06_gap_between_levels_at_gamma_ev": 0.672, "failures": [], "structure_from_the_learned_potential": {"cubic_cell_side_angstrom": 14.072, "positions_angstrom": {"Ge": [[5.596, 4.729, 8.496], [4.465, 10.198, 0.179], [0.159, 6.035, 2.03], [6.672, 9.646, 4.395], [13.703, 8.824, 12.859], [2.273, 6.499, 9.76], [0.563, 12.922, 12.407], [12.484, 8.554, 4.316], [13.976, 8.077, 8.871], [4.842, 9.456, 7.96], [4.613, 7.518, 6.467], [12.602, 5.732, 11.726], [2.964, 2.488, 0.817], [1.845, 7.764, 12.91], [4.177, 0.742, 10.205], [3.319, 8.04, 0.892], [1.901, 1.545, 10.672], [6.917, 2.878, 9.393], [10.105, 1.412, 10.519], [2.599, 13.416, 2.098], [9.939, 11.609, 3.94], [8.571, 8.811, 12.871], [5.812, 10.918, 2.279], [12.393, 9.604, 2.085], [5.975, 8.239, 9.813], [9.93, 0.733, 4.648], [9.286, 13.244, 9.738], [9.029, 3.087, 1.622], [0.659, 10.469, 2.218], [7.909, 5.355, 12.956], [3.211, 2.858, 3.276], [11.063, 12.83, 13.009], [10.394, 9.551, 5.2]], "Sb": [[13.105, 0.078, 7.799], [6.217, 0.352, 2.786], [6.78, 5.985, 6.508], [7.063, 10.495, 6.964], [7.114, 1.023, 7.463], [0.45, 2.527, 13.865], [0.652, 9.347, 5.624], [10.459, 5.678, 8.663], [13.211, 2.585, 6.267], [4.566, 5.837, 1.897], [7.45, 0.09, 13.16], [2.076, 11.704, 9.94], [7.887, 13.161, 4.863], [9.535, 6.511, 2.044], [10.403, 2.224, 6.83], [3.488, 3.673, 7.213], [10.819, 9.862, 7.86], [8.057, 7.973, 8.151], [12.712, 1.644, 10.225], [13.606, 1.38, 3.648]], "Se": [[4.512, 0.925, 7.742], [1.638, 8.307, 2.671], [4.482, 12.468, 3.644], [4.314, 12.529, 10.966], [13.436, 3.466, 1.995], [1.083, 5.608, 12.18], [10.419, 10.885, 1.682], [9.235, 6.842, 11.55], [10.109, 4.553, 0.076], [9.907, 4.695, 6.306], [1.933, 1.526, 4.745], [10.424, 1.319, 2.343], [4.656, 8.351, 4.213], [9.011, 3.562, 10.331], [7.025, 2.261, 0.629], [1.95, 3.622, 9.318], [2.295, 11.397, 0.648], [9.939, 1.15, 12.907], [2.544, 5.167, 3.488], [6.39, 9.403, 11.791], [2.741, 8.842, 10.982], [4.072, 4.319, 13.871], [7.007, 13.192, 9.179], [9.253, 11.774, 11.592], [13.857, 0.089, 0.347], [12.632, 6.197, 3.919], [8.288, 4.583, 3.295], [11.68, 13.124, 4.641], [12.052, 7.407, 7.397], [4.011, 0.421, 0.288], [1.59, 0.036, 8.677], [4.93, 6.086, 10.373], [12.554, 13.142, 10.95], [13.504, 10.441, 7.806], [12.286, 7.812, 0.466], [12.465, 8.211, 10.872], [5.8, 2.097, 11.354], [12.728, 4.623, 9.446], [10.35, 12.774, 7.702], [7.562, 12.387, 1.202], [2.587, 6.363, 6.958], [7.417, 7.29, 0.667], [0.875, 11.599, 4.322], [2.986, 10.881, 7.609], [13.182, 11.049, 13.289], [5.357, 2.624, 4.23], [8.625, 8.084, 4.389]]}}, "structure_relaxed_by_dft": {"cubic_cell_side_angstrom": 14.146, "positions_angstrom": {"Ge": [[5.491, 4.767, 8.593], [4.398, 10.294, 14.118], [0.114, 6.296, 1.936], [6.829, 9.926, 4.582], [13.842, 8.87, 12.978], [2.147, 6.594, 9.839], [0.473, 12.886, 12.438], [12.559, 8.62, 4.396], [13.986, 8.074, 8.927], [4.935, 9.508, 8.203], [4.643, 7.647, 6.586], [12.714, 5.705, 11.835], [3.033, 2.519, 0.793], [1.889, 7.753, 13.017], [4.1, 0.672, 10.117], [3.427, 8.128, 0.849], [1.804, 1.465, 10.5], [6.832, 2.927, 9.449], [10.118, 1.427, 10.51], [2.652, 13.488, 1.943], [10.036, 11.639, 4.008], [8.745, 8.945, 13.09], [6.017, 10.821, 1.947], [12.49, 9.698, 2.187], [5.891, 8.171, 10.103], [9.95, 0.764, 4.574], [9.298, 13.297, 9.706], [9.019, 3.118, 1.601], [0.682, 10.572, 2.248], [8.034, 5.503, 13.134], [3.36, 2.834, 3.236], [11.073, 12.864, 12.91], [10.477, 9.574, 5.311]], "Sb": [[13.121, 0.496, 7.869], [6.349, 0.178, 2.66], [6.687, 5.975, 6.593], [7.333, 10.335, 7.409], [7.012, 1.139, 7.466], [0.471, 2.506, 13.942], [0.659, 9.399, 5.69], [10.462, 5.703, 8.833], [13.348, 2.863, 6.152], [4.692, 5.92, 1.94], [7.536, 0.159, 13.135], [1.964, 11.715, 9.853], [7.94, 13.147, 4.865], [9.642, 6.567, 2.28], [10.575, 2.273, 6.758], [3.409, 3.81, 7.237], [10.765, 10.072, 7.973], [7.986, 7.742, 8.446], [12.78, 1.816, 10.47], [13.803, 1.383, 3.656]], "Se": [[4.433, 0.909, 7.673], [1.7, 8.38, 2.626], [4.581, 12.409, 3.289], [4.213, 12.549, 10.922], [13.643, 3.454, 2.048], [1.141, 5.591, 12.239], [10.529, 10.972, 1.728], [9.448, 6.99, 11.778], [10.196, 4.633, 0.186], [9.732, 4.687, 6.495], [2.09, 1.466, 4.693], [10.44, 1.336, 2.28], [4.741, 8.641, 4.399], [8.904, 3.561, 10.447], [7.06, 2.343, 0.482], [1.849, 3.609, 9.331], [2.224, 11.42, 0.527], [10.039, 1.11, 12.936], [2.782, 5.148, 3.549], [6.362, 9.232, 12.154], [2.754, 8.877, 11.075], [4.136, 4.4, 13.982], [7.014, 13.316, 9.114], [9.226, 11.81, 11.529], [13.878, 0.079, 0.286], [12.833, 6.28, 3.98], [8.281, 4.578, 3.333], [11.723, 13.242, 4.654], [12.076, 7.334, 7.504], [4.074, 0.447, 0.165], [1.506, 14.097, 8.459], [4.768, 6.019, 10.533], [12.595, 13.246, 10.89], [13.522, 10.448, 7.863], [12.42, 7.855, 0.591], [12.569, 8.171, 11.017], [5.587, 2.093, 11.314], [12.8, 4.59, 9.537], [10.425, 12.721, 7.708], [7.712, 12.43, 0.93], [2.581, 6.479, 7.039], [7.642, 7.459, 0.807], [0.936, 11.638, 4.424], [3.096, 10.924, 7.617], [13.108, 11.055, 13.357], [5.488, 2.432, 4.176], [8.672, 8.089, 4.649]]}}, "run_times": ["melt and quench on a learned NEP in LAMMPS, and an anneal on PET-MAD-S 1.6, 6 runs (100 atoms): 864 to 956 s each on 4 vCPUs (Intel Xeon).", "r²SCAN+rVV10 relaxation in VASP, 6 runs (100 atoms): 684 to 1,559 s each on 16 vCPUs (AMD EPYC).", "r²SCAN response to a field in VASP, 4 runs (100 atoms): 1,944 to 3,808 s each on 16 vCPUs (AMD EPYC).", "r²SCAN+rVV10 force constants in VASP, 4 runs (100 atoms): 450 to 695 s each on 16 vCPUs (AMD EPYC, Intel Xeon).", "r²SCAN+rVV10 elastic constants in VASP, 6 runs (100 atoms): 667 to 1,242 s each on 16 vCPUs (AMD EPYC, Intel Xeon).", "HSE06 levels in VASP, 4 runs (100 atoms): 142 to 264 s each on 16 vCPUs (AMD EPYC, Intel Xeon).", "r²SCAN optical spectrum in VASP, 4 runs (100 atoms): 321 to 595 s each on 16 vCPUs (AMD EPYC, Intel Xeon)."]}